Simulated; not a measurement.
{"formula": "CaAs2O6", "space_group": "P-31m", "property": "relaxed structure and formation energy", "method": {"name": "r²SCAN", "program": "dft", "known_error": "On oxides and halides in our tests, it missed measured formation enthalpies by 0.07 eV per atom and volumes by 1% on average. Its competing phases and elements may have used any of our builds. Put on one zero, their energies agreed within 0.13 meV per atom in nine of ten, but about one magnetic run in fifty ended in another state."}, "notes": ["A learned potential took the relaxation's first steps, and DFT finished it. No distortion of lower symmetry was looked for, except any that an order of spins or orbitals brings, so the crystal may be unstable against one.", "The hull is built from a list of measured and predicted phases of these elements, in the same method. Most of those were relaxed by a learned potential and then loosely by DFT, which in a few left the potential's cell as it was.", "The formation energy is relative to fcc Ca, black As (not its usual form) and O₂ molecules.", "The gap in r²SCAN is typically 20 to 30% too narrow, by our tests."], "structure": {"cell": {"a": 4.841, "c": 5.098}, "sites": [["Ca", "1a", 0, 0, 0], ["As", "2d", "1/3", "2/3", 0.5], ["O", "6k", 0.3769, 0, 0.2981]], "relaxed_in": "r²SCAN", "before_relaxation": {"source": "a calculated one from the Materials Project", "space_group": "P-31m", "cell": {"a": 4.849, "c": 5.101}, "sites": [["Ca", "1a", 0, 0, 0], ["As", "2d", "1/3", "2/3", 0.5], ["O", "6k", 0.3775, 0, 0.2979]]}}, "values": {"formation_energy_eV_per_atom": -1.935, "energy_above_hull_meV_per_atom": 0, "cohesive_energy_eV_per_atom": 4.7, "band_gap_eV": 4.49, "gap_is_direct": false, "least_direct_gap_eV": 4.8, "density_g_per_cm3": 4.59, "volume_Å3_per_atom": 11.49, "magnetic_order": "none", "dimensions_of_bonding": 3, "is_polar": false, "nearest_neighbours_Å": {"As–O": 1.84, "Ca–O": 2.37}, "neighbours": {"Ca": "6 O at 2.37 Å [CaO₆ octahedron, angles 83 to 97°]", "As": "6 O at 1.84 Å [AsO₆ octahedron, angles 81 to 97°]", "O": "2 As at 1.84 Å (99° apart) and 1 Ca at 2.37 Å"}, "lowest_mixture_of_other_formulas": [{"formula": "Ca2As2O7", "space_group": "P-1", "share_of_atoms": 0.611, "formation_energy_eV_per_atom": -2.277, "structure_is_by_analogy": true}, {"formula": "As2O5", "space_group": "P2_12_12_1", "share_of_atoms": 0.389, "formation_energy_eV_per_atom": -1.209, "structure_is_from": "the Materials Project"}], "energy_above_that_mixture_meV_per_atom": -73}, "notes_on_the_results": {"notes": ["Through its 6 O, Ca shares corners with 12 As. Through its 6 O, As shares edges with 3 As, and corners with 6 Ca.", "Another structure of this formula, one built by analogy with a form of SrAs₂O₆, in space group P6_3/mcm, lies 6 meV per atom above the crystal.", "The relaxed crystal is itself among the listed phases, one from the Materials Project, and the Materials Project or the COD lists a sample in its space group.", "No moments survive from a start with parallel spins.", "The band gap is indirect, from a point near k = (0.2, 0.17, 0.01) to Γ. The least direct gap lies at a point near k = (0.06, 0, 0). Here k is in the reciprocal axes of the conventional cell."]}, "run_times": {"relaxation_and_ground_state": ["r²SCAN single point, 2 runs (9 atoms): 8 s (8×8×8 k-mesh) and 10 s (5×5×5 k-mesh, spin-polarised) on 4 vCPUs (Intel Xeon 6975P-C).", "r²SCAN relaxation (9 atoms, 5×5×5 k-mesh, 5 steps): 5 s on 4 vCPUs (Intel Xeon 6975P-C).", "r²SCAN single point with band energies, 3 runs (9 atoms, 5×5×5 k-mesh): from 3 s (bands at 24 k-points) to 9 s (bands at 96 k-points) on 4 vCPUs, summing to 18 s.", "Together these used 2.7 vCPU-minutes."]}}